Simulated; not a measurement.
{"material": "amorphous HfO₂", "defect": "N in place of O", "method": "These results are calculated by density functional theory, in the hybrid HSE06 unless a key names another functional. The film is modelled by 6 periodic cells, with no surface, which were chosen from 12 for a low energy and a wide gap. First the learned potential PET-MAD-S 1.6 quenched them from the melt at about 70 K/ps, with springs to keep hot anions from pairing. r²SCAN then aged each by keeping whichever of over 100 local disturbances lowered it, and r²SCAN+rVV10 relaxed it to zero stress. Plain r²SCAN then relaxed its atoms once more. Each site is a random O atom of a cell. The film only relaxes about the defect, and isn't melted or annealed with it, so an impurity that was there during growth may be bonded otherwise. Our plane-wave PAW DFT code relaxed each charge at fixed volume and spin, first in r²SCAN (500 eV) from distorted starts and from the neighbouring charges' structures, and then in HSE06 (450 eV) from the best of those, at Γ. Spin–orbit coupling and zero-point motion are left out. Charged cells have Kumagai and Oba's correction, and vertical levels that of Gake et al., both in our own code, with the film's dielectric constants from perturbation theory in r²SCAN, at Γ in one to three of its cells.", "known_error": "In our tests, mostly on vacancies, H and main-group guests in oxides and nitrides, a site's thermodynamic level in HSE06 moved by 0.05 eV in VASP at the same structures (root mean square), by 0.2 in a cell four times as large, and by 0.2 with 60% more starts, which moved a mean of six sites by 0.1. Most hardly moved, and a few by 1 eV or more. Those starts moved HSE06's vertical levels by 0.4 eV, and formation energies in both HSE06 and r²SCAN by 0.2, apart from two sites in Si₃N₄. Where we compared them, HSE06's gaps of such cells lay from about 1.5 eV under measured ones (SiO₂ and AlN) to about 1 over (Nb₂O₅), so whether a level near an edge is in a real film's gap isn't settled.", "check_against_measurements": "In HSE06, eleven vertical levels in amorphous oxides were 0.9 eV from measured absorption, photoemission and detrapping energies (root mean square), which misses our bar of 0.6, though an absorption also has the attraction that these leave out. The error in a change was 1.2 eV, against 2.1 for predicting none. HSE06's thermodynamic levels in two silicate glasses failed against redox potentials in melts: under 80% of pairs were in order, and changes were worse than predicting none. A melt compensates each charge and these cells don't, and the errors follow the defect's charge, by about 1 eV for each unit.", "definitions": "A level is the Fermi level at which two relaxed charges are equal in energy, whatever barrier lies between them. A vertical level keeps the atoms of its first charge, and has no attraction between electron and hole. Each method's edges are its own highest filled and lowest empty levels of the same cell with nothing added. They can be tail states, and they and the film's own traps can lie on the miscoordinated atoms that a fast quench leaves. U is the level at which a charge gains an electron less that at which it loses one. It is given only at sites where every carrier is on or beside the defect, so its mean needn't be the difference of the mean levels. A carrier counts as spread if under about half of it lies in a sphere of 15 atoms' volume. So small a cell can't hold a shallow, hydrogen-like state. A state with no unpaired electron is spin-restricted. Each method has its own state of each charge, which is the lowest that it found, except that one with a spread carrier has to be 0.7 eV lower to count, and one with a carrier trapped elsewhere 0.5 eV. Charges that weren't tried can be lower, as the film itself can trap further carriers. A bond is any contact within 0.45 Å of the covalent radii's sum that no third atom bridges at over 80°. Formation energies have the Fermi level at the method's own valence edge, and exchange atoms with N₂ molecules and O₂ molecules. They leave out what the glass itself gained, where undoing the defect shows a gain. An atom's spin or share is that in its Voronoi cell.", "charges_tried": ["+1", "0", "−1"], "site": "2 of 6", "place_angstrom": [0.72, 1.14, 7.0], "bonds_of_the_O_that_was_there_in_r2scan": "Hf at 2.10, Hf at 2.21, Hf at 2.36, Hf at 2.48 Å", "the_host_cells_atoms_by_number_of_bonds_in_r2scan": {"Hf": {"6": 9, "7": 20, "8": 6, "9": 1}, "O": {"2": 1, "3": 37, "4": 32, "5": 2}}, "structure_before_relaxing_made_from_the_r2scan_host": {"lattice_angstrom": [[10.716, 0.198, -0.135], [0.195, 10.856, 0.181], [-0.131, 0.181, 10.721]], "positions_angstrom": {"Hf1": [1.67, 3.96, 5.41], "Hf2": [6.84, 9.04, 3.73], "Hf3": [1.4, 0.49, 5.13], "Hf4": [10.37, 1.7, 2.47], "Hf5": [6.75, 5.89, 2.44], "Hf6": [5.94, 1.47, 8.75], "Hf7": [9.3, 11.17, 10.78], "Hf8": [10.06, 5.91, 7.61], "Hf9": [9.34, 3.9, 4.69], "Hf10": [2.89, 4.46, 9.14], "Hf11": [5.9, 4.32, 7.35], "Hf12": [5.94, 4.17, 10.67], "Hf13": [2.96, 1.64, 7.52], "Hf14": [10.06, 9.2, 4.92], "Hf15": [5.26, 6.97, 9.06], "Hf16": [3.14, 9.58, 9.57], "Hf17": [7.66, 6.71, 5.67], "Hf18": [6.6, 9.41, 0.5], "Hf19": [2.44, 4.19, 1.81], "Hf20": [4.82, 9.37, 6.46], "Hf21": [9.97, 4.2, 0.06], "Hf22": [1.61, 8.99, 2.24], "Hf23": [10.19, 6.52, 2.88], "Hf24": [7.77, 9.19, 8.01], "Hf25": [6.88, 1.93, 2.2], "Hf26": [0.23, 10.12, 8.13], "Hf27": [4.4, 6.13, 4.87], "Hf28": [4.11, 7.13, 1.28], "Hf29": [2.0, 7.46, 6.84], "Hf30": [1.72, 1.21, 0.14], "Hf31": [8.98, 7.84, 10.76], "Hf32": [9.47, 2.66, 7.6], "Hf33": [4.57, 2.64, 4.63], "Hf34": [1.31, 6.86, 10.36], "Hf35": [4.22, 10.75, 2.73], "Hf36": [7.54, 0.67, 5.51], "O37": [5.91, 6.32, 6.53], "O38": [1.08, 9.46, 6.24], "O39": [8.3, 10.36, 4.19], "O40": [10.89, 7.74, 1.1], "O41": [1.42, 5.94, 8.25], "O42": [3.9, 3.96, 0.49], "O43": [8.36, 4.91, 6.44], "O44": [4.77, 8.72, 10.52], "O45": [1.63, 2.27, 1.87], "O46": [2.92, 12.92, 5.52], "O47": [9.86, 4.17, 8.78], "O48": [5.77, 6.01, 0.48], "O49": [3.08, 4.05, 3.8], "O50": [10.38, 2.18, 0.23], "O51": [2.34, 2.45, 9.4], "O52": [8.77, 2.79, 3.06], "O53": [10.02, 6.48, 9.68], "O54": [5.26, 10.09, 4.49], "O55": [4.22, 5.5, 7.98], "O56": [8.57, 6.46, 1.55], "O57": [6.48, 1.84, 4.32], "O58": [3.57, 8.38, 7.98], "O59": [6.67, 10.97, 7.29], "O60": [7.33, 10.84, 9.79], "O61": [0.13, 5.08, 4.43], "O62": [7.0, 8.8, 5.87], "O63": [0.42, 2.4, 4.34], "O64": [8.83, 2.14, 5.75], "O65": [1.35, 4.74, 10.56], "O66": [10.68, 10.97, 4.02], "O67": [6.36, 8.0, 1.96], "O68": [7.37, 2.75, 7.96], "O69": [8.59, 9.35, 1.06], "O70": [3.64, 8.67, 2.54], "O71": [2.53, 3.62, 7.25], "O72": [4.54, 1.8, 2.78], "O73": [8.55, 0.98, 1.52], "O74": [10.65, 4.05, 6.44], "O75": [2.51, 5.83, 5.66], "O76": [3.22, 0.0, 0.67], "O77": [6.55, 5.36, 8.98], "O78": [4.63, 5.95, 2.85], "O79": [8.79, 7.82, 4.11], "O80": [1.26, 8.44, 8.75], "O81": [4.18, 0.38, 8.78], "O82": [0.54, 10.55, 1.32], "O83": [3.32, 10.74, 6.54], "O84": [2.19, -0.24, 3.37], "O85": [8.21, 5.38, 3.88], "O86": [5.37, 4.34, 5.25], "O87": [2.31, 6.24, 1.68], "O88": [6.34, 3.89, 2.11], "O89": [6.27, 7.04, 4.18], "O90": [4.9, 2.24, 6.76], "O91": [5.87, 8.63, 8.04], "O92": [10.81, 4.87, 1.8], "O93": [6.27, 1.91, 0.17], "O94": [8.09, 4.01, 0.23], "O95": [6.27, 10.57, 2.16], "O96": [10.72, 7.36, 6.23], "O97": [2.37, 8.43, 0.4], "O98": [3.75, 7.97, 5.53], "O99": [9.25, 10.14, 6.7], "O100": [8.51, 7.34, 7.49], "O101": [0.61, 8.02, 3.7], "O102": [9.55, 9.42, 9.36], "O103": [4.92, 3.32, 8.99], "O104": [7.22, 8.08, 9.89], "O105": [3.35, 6.57, 10.04], "O106": [1.63, 10.9, 9.43], "O107": [9.58, 1.03, 8.72], "N108": [0.72, 1.14, 7.0]}}, "gap_in_hse06_ev": 5.43, "gap_in_r2scan_ev": 4.33, "levels": [{"charges": "+1/0", "above_valence_edge_in_hse06_ev": 2.01, "below_conduction_edge_in_hse06_ev": 3.42, "above_valence_edge_in_r2scan_ev": 1.05}, {"charges": "0/−1", "above_valence_edge_in_hse06_ev": 1.58, "below_conduction_edge_in_hse06_ev": 3.86, "above_valence_edge_in_r2scan_ev": 0.92}, {"charges": "+1/−1", "above_valence_edge_in_hse06_ev": 1.79, "below_conduction_edge_in_hse06_ev": 3.64, "above_valence_edge_in_r2scan_ev": 0.98}], "vertical_levels": [{"from_charge": "0", "to_charge": "−1", "above_valence_edge_in_hse06_ev": 2.99, "below_conduction_edge_in_hse06_ev": 2.44}, {"from_charge": "−1", "to_charge": "0", "above_valence_edge_in_hse06_ev": 0.16, "below_conduction_edge_in_hse06_ev": 5.27}], "u_by_charge_in_hse06_ev": {"0": -0.43}, "states_in_hse06": [{"charge": "+1", "unpaired_electrons": 0, "carriers": "on or beside the defect", "lowest_of_the_charges_tried_at_fermi_levels": "below 1.79 eV", "formation_energy_in_hse06_ev": 3.22, "formation_energy_in_r2scan_ev": 4.09, "correction_included_in_hse06_ev": 0.06, "bonds_of_the_added_N": "O at 1.50, Hf at 2.25, Hf at 2.32, Hf at 2.35, Hf at 2.83 Å", "new_bonds_between_anions": ["O74–N108 at 1.50 Å"], "other_minima": [{"uncorrected_energy_over_this_in_hse06_ev": 1.14, "unpaired_electrons": 2, "carriers": "some trapped elsewhere in the film"}], "unpaired_electrons_tried_in_either_method": [0, 2], "starts": {"HSE06": 2, "r²SCAN": 12}, "largest_force_ev_per_angstrom": 0.023, "relaxed_positions_of_atoms_that_moved_over_0.15_angstrom": {"Hf1": [1.83, 4.04, 5.33], "Hf8": [10.12, 6.07, 7.71], "Hf9": [9.45, 3.72, 4.61], "Hf11": [5.7, 4.26, 7.36], "Hf17": [7.83, 6.62, 5.65], "Hf20": [4.81, 9.52, 6.52], "Hf27": [4.55, 6.21, 4.93], "O37": [6.13, 6.1, 6.45], "O38": [1.03, 9.64, 6.3], "O43": [8.95, 4.95, 6.41], "O47": [10.03, 4.21, 8.71], "O55": [4.21, 5.66, 7.95], "O58": [3.48, 8.61, 7.96], "O61": [0.19, 5.02, 4.57], "O63": [0.43, 2.33, 4.14], "O66": [10.71, 10.88, 3.9], "O71": [2.66, 3.73, 7.2], "O74": [10.95, 3.26, 6.33], "O79": [8.92, 7.74, 4.16], "O85": [8.22, 5.24, 3.94], "O86": [5.2, 4.29, 5.26], "O96": [10.82, 7.49, 6.31], "O98": [3.87, 8.0, 5.61], "O106": [1.65, 11.01, 9.17], "N108": [0.65, 1.68, 6.87]}}, {"charge": "0", "unpaired_electrons": 1, "carriers": "on or beside the defect", "formation_energy_in_hse06_ev": 5.23, "formation_energy_in_r2scan_ev": 5.14, "bonds_of_the_added_N": "Hf at 2.22, Hf at 2.32, Hf at 2.34, Hf at 2.34 Å", "atoms_with_most_spin": [{"atom": "N108", "spin": 0.8}], "unpaired_electrons_tried_in_either_method": [1], "starts": {"HSE06": 1, "r²SCAN": 12}, "largest_force_ev_per_angstrom": 0.029, "relaxed_positions_of_atoms_that_moved_over_0.15_angstrom": {"O106": [1.67, 10.98, 9.26]}}, {"charge": "−1", "unpaired_electrons": 0, "lowest_of_the_charges_tried_at_fermi_levels": "above 1.79 eV", "formation_energy_in_hse06_ev": 6.8, "formation_energy_in_r2scan_ev": 6.06, "correction_included_in_hse06_ev": 0.08, "bonds_of_the_added_N": "Hf at 2.09, Hf at 2.10, Hf at 2.21, Hf at 2.26 Å", "unpaired_electrons_tried_in_either_method": [0], "starts": {"HSE06": 1, "r²SCAN": 8}, "largest_force_ev_per_angstrom": 0.033, "relaxed_positions_of_atoms_that_moved_over_0.15_angstrom": {"Hf32": [9.89, 2.54, 7.51], "O43": [8.49, 5.01, 6.37], "O68": [7.2, 2.78, 7.92], "O106": [1.52, 10.82, 9.58]}}]}